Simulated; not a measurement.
{"step": "Si3H8* → SiH3SiH2SiH2* + H*", "covered_by": "CO*, 9 in the cell, or 7.8 a nm²", "face": "NiSi₂(111)", "about": "Part of a network of reactions for the thermal atomic layer deposition of NiSi2 on itself. The slab was cut from the crystal at rev-vdW-DF2's lattice (a = 5.437 Å), and is 10.9 Å thick, with its lowest 50% of atoms held and Si outermost. In rev-vdW-DF2 it had the lowest surface energy of 18 endings of 9 low-index faces that aren't polar, each in its smallest cell, at chemical potentials midway between those of the film's equilibria with its two neighbouring solids. In rev-vdW-DF2's tests of this slab with Cl, CO and an adatom, a finer k-mesh than the energies' moved an energy of adsorption by up to 0.02 eV (2.5%), a wider cell (where the site was the same) by 0.009 eV (1.1%), and more held layers by 0.01 eV (1.2%), where the percentages are of those energies' mean size.", "method": "Plane-wave PAW DFT in our DFT code. rev-vdW-DF2 made the structures and vibrations, from starts that learned potentials proposed, and r²SCAN+rVV10, optB88-vdW and RPBE are single points on those structures. optB88-vdW is close kin to rev-vdW-DF2, so their agreement shows little. RPBE has no dispersion, so it binds large fragments too weakly, to the slab and to each other. A star marks what is adsorbed. Energies are electronic, with no zero-point energy unless they say so. PET-MAD ran with D3 dispersion. The slab is Ni36Si72, with its lowest 54 atoms held, in a cell of 1.15 nm² by 30 Å, with a dipole correction. Its k-mesh is 2×2 shifted for structures and 3×3 shifted for energies, which are extrapolated from a Gaussian smearing of 0.2 eV. Each energy had a search for lower electronic states. rev-vdW-DF2's also tested for a magnet, and the other methods have spin only where it found one. In a bond or a structure the slab's atoms are marked (s) and the layer's (l), and z is from the slab's highest atom under the layer alone. Atoms count as bonded within 1.22 times the sum of their covalent radii plus 0.1 Å, and hollows of different stacking aren't told apart. Wavenumbers are with the slab held still, so by the reduced mass the stretch of a bond to one of its atoms is too low, by up to about half where that atom is much the lighter. The layer is held still too, so the stretch of a heavy atom's bond to one of its light atoms can be several times too low. The layer's copies are spectators, and whatever the equation names is added to them. Every structure has that same count, which stay whole on the slab but are arranged anew, and its energy is taken against the layer alone, as its own search arranged it, which needn't be the lowest way. What is added can squeeze the spectators into the rest of a small cell, which can cost more than on a wide face at this coverage. Only a metal atom that is added, bare or in a complex, may bond to spectators, and not if one of its ligands is their like. Any other bond to one counts as another species, and so as another step. Whether such a layer would form, or last at a process's temperature, isn't tested here. Each reactant and product is at its lowest found, in a cell of its own with the whole layer. But Si3H8* was sought by landing the free molecule, so a lower form may lie behind a barrier. A path may pass through such a form, and the values still count from the given one.", "the_layer_alone_in_rev-vdW-DF2": {"copies_by_their_bonds": {"C to 1 Si": 5, "C to 1 Ni and 1 Si": 4}}, "search": "The learned potential PET-MAD began 18 scans and 40 guesses with the bonds half made, tried tops in 112 further arrangements of the spectators, and refined the lowest. DFT tried 2 of its lowest paths, and a lower one may exist. Moves between sites, of the spectators too, are taken to be faster than the step.", "known_errors": ["Against 15 barriers of small molecules on Ru, Rh, Ir and NiAl, derived from measurements (three are those of functionals that match molecular beams, one of them RPBE), the mean absolute error was 0.41 eV (46% of the mean size) in rev-vdW-DF2, 0.50 (55%) in r²SCAN+rVV10, 0.35 (39%) in optB88-vdW and 0.16 (18%) in RPBE. On average rev-vdW-DF2 put the 7 from the gas 0.56 eV (77%) too low, the 5 splittings on the surface 0.29 eV (31%) too low and the 3 recombinations 0.28 eV (22%) too high. In rev-vdW-DF2, 29 differences between them of over 0.2 eV (0.87 on average) were 58% off, and 86% had the right sign. So rev-vdW-DF2 missed our pass mark (0.2 eV and 25%, with differences under 50% off and 85% right in sign). RPBE met it. Trends between faces are barely tested. No measured case had a halogen, a precursor or a large ligand, or was on Mo or a silicide.", "That check is of clean faces. Among spectators only two values were checked, water's binding among O on Ru and CO's barrier to burning among O on Rh (with 0.44 of a layer, against the measured 0.5), and the mean absolute error was 0.18 eV (20% of the mean size) in rev-vdW-DF2, 0.33 (37%) in r²SCAN+rVV10, 0.18 (21%) in optB88-vdW and 0.27 (30%) in RPBE. These are too few for a pass.", "A lower arrangement may exist. A fragment that is no step's reactant has seldom had such a start.", "Of 161 random states and tops on covered faces, a search twice as long from another seed found one lower by over 0.1 eV for 29 (18%), by 1.12 eV at most, and only a higher one for 25. It found one for 1 of the 2 that had none.", "In 14 random cases with no spin in the narrower cells, VASP's r²SCAN+rVV10 gave the saddles' heights over their two ends within 0.008 eV of this program's on average (1.0% of their mean size), and 0.04 eV at worst."], "outcome": "The top is a saddle that was converged on DFT's forces, with a negative curvature along its mode. DFT relaxations from its two sides gave the structures before and after it. Those could stop at 0.05 eV/Å, so either may be a shelf and no true minimum.", "top_above_the_reactants_eV": {"clean": {"rev-vdW-DF2": 0.74, "r²SCAN+rVV10": 0.71, "optB88-vdW": 0.82, "RPBE": 0.87}}, "top_above_the_free_molecule_eV": {"covered": {"r²SCAN+rVV10": 0.16, "optB88-vdW": -0.03, "RPBE": 1.64, "signs": "too near zero to tell"}, "clean": {"rev-vdW-DF2": 0.21, "r²SCAN+rVV10": 0.2, "optB88-vdW": 0.19, "RPBE": 1.16}}, "top_above_the_products_eV": {"covered": {"r²SCAN+rVV10": 1.53, "optB88-vdW": 1.28, "RPBE": 1.4}, "clean": {"rev-vdW-DF2": 1.46, "r²SCAN+rVV10": 1.65, "optB88-vdW": 1.52, "RPBE": 1.52}}, "reaction_energy_eV": {"covered": {"r²SCAN+rVV10": -0.8, "signs": "agree"}, "clean": {"rev-vdW-DF2": -0.71, "r²SCAN+rVV10": -0.94, "optB88-vdW": -0.7, "RPBE": -0.65}}, "rise_of_the_top_from_the_clean_face_eV": {"r²SCAN+rVV10": -0.03, "optB88-vdW": -0.22, "RPBE": 0.47, "signs": "differ, but only by RPBE's"}, "rates": {"about": "By transition-state theory, at kT/h over the highest in free energy of the top and the two sides, with no tunnelling, diffusion or count of equivalent paths. Where two fragments meet, a constant is per site, and is to be multiplied by both coverages. The adsorbate's atoms vibrate harmonically on a rigid slab, with imaginary modes and those under 50 cm⁻¹ raised to that, which understates the entropy of what is loosely bound. They leave out the layer's own vibrations and the entropy of its arrangements.", "°C": [200, 300, 400], "forward": {"rev-vdW-DF2_zero_point_change_to_the_top_eV": -0.05, "rev-vdW-DF2_prefactor_over_the_top_at_300_°C_per_s": "2.1e+11", "log10_rate_constant_per_s": {"rev-vdW-DF2": [4.2, 5.4, 6.3], "r²SCAN+rVV10": [4.1, 5.3, 6.2], "optB88-vdW": [4.1, 5.3, 6.2], "RPBE": [-1.4, 0.8, 2.4], "range": [5.6, 4.6, 3.9], "range_without_RPBE": [0.1, 0.1, 0.1]}}, "backward": {"rev-vdW-DF2_zero_point_change_to_the_top_eV": -0.07, "rev-vdW-DF2_prefactor_over_the_top_at_300_°C_per_s": "7.4e+12", "log10_rate_constant_per_s": {"rev-vdW-DF2": [0.0, 2.3, 3.9], "r²SCAN+rVV10": [-2.7, 0.1, 2.0], "optB88-vdW": [-0.1, 2.2, 3.8], "RPBE": [-1.3, 1.2, 3.0], "range": [2.7, 2.2, 1.9], "range_without_RPBE": [2.7, 2.2, 1.9]}}, "from_the_gas": {"about": "Of an ideal gas that is trapped at every collision, and then either leaves or takes this step, on 15 sites a nm². It assumes a free way to where the path begins, which may be a ready hole in the layer, so the real chance may be orders of magnitude lower.", "collisions_per_site_and_s_at_10_Pa": [8400.0, 7600.0, 7000.0], "log10_chance_per_collision_if_the_way_in_is_free": {"rev-vdW-DF2": [-7.1, -6.8, -6.5], "r²SCAN+rVV10": [-7.4, -7.0, -6.6], "optB88-vdW": [-5.3, -5.2, -5.2], "RPBE": [-23.1, -19.9, -17.7], "range": [17.8, 14.7, 12.5], "range_without_RPBE": [2.1, 1.8, 1.4]}}}, "in_rev-vdW-DF2": {"apart": {"Si3H8*": "it lies clear of the slab", "H*": "H to 1 Si", "SiH3SiH2SiH2*": "Si to 1 Si"}, "along_the_path": {"before": {"eV_against_the_top_on_the_structures_mesh": -0.49, "parting_Si8–H11_Å": 1.5, "bonded": "no bond to the slab"}, "top": {"eV_against_the_top_on_the_structures_mesh": 0.0, "parting_Si8–H11_Å": 1.71, "bonded": "Si to 1 Si; H to 1 Si"}, "after": {"eV_against_the_top_on_the_structures_mesh": -0.94, "parting_Si8–H11_Å": 2.74, "bonded": "Si to 1 Si; H to 1 Si"}}, "at_the_top": {"bonds_to_the_slab_Å": {"Si8–Si(s)": [2.81], "H11–Si(s)": [1.72]}, "own_bonds_Å": {"Si1–H2": 1.49, "Si1–H3": 1.49, "Si1–H4": 1.5, "Si1–Si5": 2.35, "Si5–H6": 1.5, "Si5–H7": 1.5, "Si5–Si8": 2.34, "Si8–H9": 1.5, "Si8–H10": 1.5, "Si8–H11": 1.71}, "bader_charge_e": -0.12, "bader_charges_e": {"Si1": 2.02, "Si5": 1.33, "Si8": 1.52}, "work_function_eV": {"the_layer_alone": 5.31, "with_it": 5.08}, "wavenumbers_cm-1": "246i 46 75 77 100 111 192 239 307 362 400 419 446 488 520 550 615 653 699 784 837 887 912 922 953 1315 2088 2107 2122 2140 2145 2157 2174", "to_the_nearest_spectators_Å": ["H6–C(l) 2.72", "H10–C(l) 2.74", "H4–O(l) 2.85"], "structure_Å": "Si1 0.00 0.00 3.99; H2 -1.07 -0.73 4.73; H3 1.18 0.21 4.89; H4 0.44 -0.80 2.81; Si5 -0.73 2.09 3.20; H6 -1.67 1.91 2.05; H7 -1.41 2.91 4.25; Si8 1.14 3.24 2.41; H9 1.45 4.38 3.34; H10 2.40 2.43 2.46; H11 0.56 4.41 1.30; Si(s) 1.11 2.21 -0.21; Si(s) -0.41 5.09 0.06; C(l) -3.78 3.14 0.85; C(l) 4.95 2.54 1.48; O(l) 0.71 -3.62 2.56"}}, "notes": ["The two faces' tops are bound in unlike ways, so their difference includes a change of path.", "In RPBE the reactant lies above the free molecule at this structure, so barriers and rates from that state mean little there."], "doubts": ["The barrier to getting through the layer from the gas has no estimate here, and may be what limits this step.", "Some of these results are doubtful; see the notes after them."], "notes_on_the_results": {"doubts": ["Si3H8*, with the layer, moves an atom of the slab by about 0.87 Å, so it doesn't simply lie on the face as that was cut.", "In rev-vdW-DF2 1 of 4 starts of Si3H8* didn't stay as they were. The lowest of those bonded to a spectator, or changed or pushed off one, 0.02 eV below the given state, which may be short-lived.", "In rev-vdW-DF2 1 of 3 starts of SiH3SiH2SiH2* didn't stay as they were. The lowest of those bonded to a spectator, or changed or pushed off one, 0.37 eV below the given state, which may be short-lived.", "In rev-vdW-DF2 1 of 6 starts of SiH3SiH2SiH2* on the clean face didn't stay as they were. The lowest of those became SiH2SiH2* + SiH3*, 0.05 eV above the given state, which may be short-lived.", "The top, with the layer, moves an atom of the slab by about 0.83 Å, so it doesn't simply lie on the face as that was cut.", "The layer itself may not last. In rev-vdW-DF2 a structure of it in which two copies came within bonding distance lay 0.56 eV lower, and was set aside."]}, "run_times": ["a search for a fragment's layers with the learned potential PET-MAD (144 atoms): 4,482 s on 16 vCPUs (AMD EPYC).", "anneals by molecular dynamics, and relaxations with a learned potential, and not DFT (126 atoms): 130 s on one shared H100.", "relaxations with a learned potential, and not DFT (126 atoms): 2 s on one shared H100.", "rev-vdW-DF2 relaxation of a slab in our DFT code, 5 runs (126 atoms): 281 to 838 s each on 16 vCPUs (AMD EPYC, Intel Xeon).", "rev-vdW-DF2 single point on a slab in our DFT code, with a search for lower electronic states, 4 runs (126 to 137 atoms): 54 to 1,289 s each on 16 vCPUs (AMD EPYC, Intel Xeon).", "a search for a fragment's poses with the learned potential PET-MAD (119 atoms): 942 s on 16 vCPUs (AMD EPYC).", "a search for a step's saddles with the learned potential PET-MAD, 2 runs (119 to 137 atoms): 2,331 to 3,971 s each on 16 vCPUs (AMD EPYC, Intel Xeon).", "a search for a fragment's poses among spectators with the learned potential PET-MAD (137 atoms): 1,031 s on 16 vCPUs (AMD EPYC).", "rev-vdW-DF2 search for a saddle and its ends in our DFT code, with the learned potential PET-MAD choosing the steps (137 atoms): 1,027 s on 16 vCPUs (AMD EPYC).", "r²SCAN+rVV10 single point on a slab in our DFT code, with a search for lower electronic states, 2 runs (126 to 137 atoms): 183 to 327 s each on 16 vCPUs (AMD EPYC, Intel Xeon).", "optB88-vdW single point on a slab in our DFT code, with a search for lower electronic states, 2 runs (126 to 137 atoms): 74 to 225 s each on 16 vCPUs (AMD EPYC, Intel Xeon).", "RPBE single point on a slab in our DFT code, with a search for lower electronic states, 2 runs (126 to 137 atoms): 79 to 95 s each on 16 vCPUs (AMD EPYC, Intel Xeon).", "rev-vdW-DF2 force constants of an adsorbate by finite differences in our DFT code, 2 runs (137 atoms): 525 to 1,646 s each on 16 vCPUs (AMD EPYC, Intel Xeon)."]}